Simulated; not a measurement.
{"formula": "Na2TlPuO6", "space_group": "P2_1/c", "property": "relaxed structure and formation energy", "method": {"name": "r²SCAN", "program": "dft", "known_error": "On compounds of Pa to Cm in our tests, with or without rVV10, it missed over 50 measured formation enthalpies by 0.07 to 0.08 eV per atom and 147 volumes by 2.2% on average."}, "notes": ["A learned potential took the relaxation's first steps, and DFT finished it. No distortion of lower symmetry was looked for, except any that an order of spins or orbitals brings, so the crystal may be unstable against one.", "The values with spin–orbit coupling rest on a further run, with no atom moved and the spins started along c. All the others leave it out. With Pa to Cm we haven't tested the coupling's effect on the formation energy against measurement, and it can differ much between functionals and between programs.", "The hull is built from a list of measured and predicted phases of these elements, in the same method. Most of those were relaxed by a learned potential and then loosely by DFT, which in a few left the potential's cell as it was.", "In our tests the cohesive energies of Th to Cm missed by up to 1 eV per atom.", "Without spin–orbit coupling, which lowers free atoms of Tl, Pb, Bi and Po, the cohesive energy is too high.", "The density takes Pu's mass number as 244.", "A label such as O1 counts that element's sites, in the structure's order.", "The formation energy is relative to bcc Na, hcp Tl, distorted δ-Pu (not its usual form, antiferromagnetic in r²SCAN, unlike the real metal) and O₂ molecules.", "Our list of phases has no other structure of this formula, so none was compared.", "A partly filled 5f shell has several states in r²SCAN, and a calculation can end in one that is up to 0.1 eV per atom above the lowest, with another gap and another ranking of the magnetic orders.", "The moments on plutonium are the spins alone, without the orbital moment, which opposes the spin and is usually as large or larger. The real moments on plutonium, and their order, may be quite different, or they may vanish.", "Plutonium has no stable isotope, so this crystal is radioactive.", "Its gap is called direct or indirect in the zone of the magnetic cell, which is twice as large as the crystal's primitive cell and folds its bands. r²SCAN puts the filled 5f levels of plutonium too high and the empty ones too low, so the real gap may be much wider than r²SCAN's, as it was by 1.5 to 2 eV in our tests of three dioxides.", "With spin–orbit coupling a gap in r²SCAN is usually too narrow, so it needn't be nearer the real one than the gap without.", "r²SCAN can choose the wrong magnetic order, or give one to a crystal that really has none."], "caution": "Some of these results are doubtful; see the notes after them.", "structure": {"cell": {"a": 5.722, "b": 5.752, "c": 9.953, "beta": 123.49}, "sites": [["Na", "4e", 0.2171, 0.0394, 0.7335], ["Tl", "2a", 0, 0, 0], ["Pu", "2d", 0.5, 0, 0.5], ["O", "4e", 0.1421, 0.209, 0.4519], ["O", "4e", 0.2556, 0.7365, 0.4221], ["O", "4e", 0.3968, 0.0639, 0.2846]], "relaxed_in": "r²SCAN", "before_relaxation": {"source": "a calculated one from the Alexandria database", "space_group": "P2_1/c", "cell": {"a": 5.758, "b": 5.881, "c": 10.024, "beta": 124.92}, "sites": [["Na", "4e", 0.2381, 0.0425, 0.7459], ["Tl", "2a", 0, 0, 0], ["Pu", "2d", 0.5, 0, 0.5], ["O", "4e", 0.1633, 0.1858, 0.4522], ["O", "4e", 0.2662, 0.7195, 0.4412], ["O", "4e", 0.367, 0.0411, 0.2656]]}}, "values": {"formation_energy_eV_per_atom": -1.874, "energy_above_hull_meV_per_atom": 48, "cohesive_energy_eV_per_atom": 4.33, "band_gap_eV": 1.51, "gap_is_direct": true, "least_direct_gap_eV": 1.51, "density_g_per_cm3": 7.18, "volume_Å3_per_atom": 13.66, "magnetic_order": "antiferromagnetic", "kind_of_order_is_decided_in_this_method": true, "net_moment_μB_per_formula_unit": 0.0, "formation_energy_with_spin_orbit_eV_per_atom": -1.923, "band_gap_with_spin_orbit_eV": 1.23, "dimensions_of_bonding": 3, "is_polar": false, "nearest_neighbours_Å": {"Pu–O": 1.91, "Tl–O": 2.03, "Na–O": 2.34}, "neighbours": {"Na": "7 O at 2.34 to 2.83 Å [1 more O at 3.27 Å]", "Tl": "6 O (2 at 2.03, 2 at 2.42 and 2 at 2.49 Å, the nearest two 180° apart)", "Pu": "6 O (2 at 1.91, 2 at 1.92 and 2 at 2.19 Å) [PuO₆ octahedron, uneven bonds]", "O1": "1 Tl at 2.03 Å, 1 Pu at 2.19 Å and 3 Na (1 at 2.34, 1 at 2.77 and 1 at 2.83 Å)", "O2": "1 Pu at 1.91 Å, 2 Na at 2.37 and 2.60 Å and 1 Tl at 2.42 Å", "O3": "1 Pu at 1.92 Å, 2 Na at 2.39 and 2.44 Å and 1 Tl at 2.49 Å"}, "shortest_distances_of_other_pairs_Å": {"Na–Tl": 3.28, "Na–Pu": 3.43, "Na–Na": 3.9}, "lowest_mixture_of_other_formulas": [{"formula": "Na2PuO4", "space_group": "Pbam", "share_of_atoms": 0.7, "formation_energy_eV_per_atom": -2.465, "structure_is_by_analogy": true}, {"formula": "Tl2O3", "space_group": "Ia-3", "share_of_atoms": 0.25, "formation_energy_eV_per_atom": -0.783, "structure_is_from": "the Materials Project"}, {"formula": "O2", "space_group": "C2/m", "share_of_atoms": 0.05, "formation_energy_eV_per_atom": -0.028, "structure_is_from": "the Materials Project"}], "energy_above_that_mixture_meV_per_atom": 48}, "notes_on_the_results": {"notes": ["The lowest orders that were compared lie within 1 meV per magnetic atom of each other, so in this method the crystal would order only below about 10 K, if at all, unless other pairs of spins couple more strongly.", "Through its 7 O, Na shares a face with 1 Tl, edges with 3 Na, 1 Tl and 3 Pu, and corners with 4 Na, 2 Tl and 1 Pu. Through its 6 O, Tl shares faces with 2 Na, edges with 2 Na, and corners with 4 Na and 6 Pu. Through its 6 O, Pu shares edges with 6 Na, and corners with 2 Na and 6 Tl.", "Its band edges weren't searched for again with spin–orbit coupling, so its gap with that may be too wide."]}, "run_times": {"relaxation_and_ground_state": ["The learned potential PET-OMat, first guess at the structure, which DFT may not use (20 atoms): 12 s on 4 vCPUs (AMD EPYC).", "r²SCAN single point, 5 runs (20 atoms): from 27 s (36 k-points, light settings) to 75 s (36 k-points, spin-polarised, light settings) on 4 vCPUs (Intel Xeon), summing to 4.9 min.", "r²SCAN single point, 18 runs (spin-polarised): from 14 s (40 atoms, 16 k-points, light settings) to 1.7 min (40 atoms, 80 k-points) on 16 vCPUs, summing to 13 min.", "r²SCAN relaxation (20 atoms, 36 k-points, spin-polarised, 17 steps): 4.8 min on 16 vCPUs (Intel Xeon).", "r²SCAN single point with band energies, 4 runs (40 atoms, spin-polarised): from 1.7 min (18 k-points, bands at 12 k-points) to 3.5 min (80 k-points, bands at 38 k-points) on 16 vCPUs (Intel Xeon), summing to 11 min.", "r²SCAN+SOC single point with band energies (40 atoms, 18 k-points, bands at 12 k-points): 8.3 min on 16 vCPUs (Intel Xeon).", "Together these used 10 vCPU-hours."]}}